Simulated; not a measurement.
{"material": "amorphous Si₇₀C₁₇B₁₃ at 2.531 g/cm³", "nominal_atomic_percent": {"B": 13.0, "C": 17.0, "Si": 70.0}, "how_its_cells_were_made": "Learned potentials (NEPs) cooled 6 melts of about 100 atoms (starting temperature 3000 to 3400 K) at 6.6 to 450 K/ps, at the stated density. Of several coolings of each, the amorphous one of lowest energy was annealed by the learned potential PET-MAD. The amorphous ones were 4 from NEP89 and 2 from the NEP fitted to PBEsol. VASP, in r²SCAN+rVV10 without spin, then relaxed each glass's atoms at 0 K. Springs hindered gas molecules from forming while it was hot. The density is an input. So fast a quench leaves far more dangling bonds than a real film has, and the composition may really crystallise or unmix.", "cell": "Number 4 of 6. One cell's values scatter about the glass's.", "atoms_in_the_cell": {"B": 14, "C": 17, "Si": 71}, "structure": {"method": "A learned potential's quench, last relaxed in r²SCAN+rVV10 by our DFT code.", "cubic_cell_side_angstrom": 11.552, "positions_angstrom": {"B": [[7.13, 7.41, 2.47], [3.94, 1.77, 0.14], [6.9, 8.76, 7.25], [4.11, 8.89, 5.48], [9.39, 0.35, 3.75], [3.1, 3.76, 3.16], [2.08, 10.34, 2.32], [10.54, 2.34, 5.12], [6.94, 5.22, 6.55], [0.84, 11.0, 3.35], [9.39, 3.41, 1.66], [10.21, 3.7, 3.12], [4.12, 5.74, 0.91], [8.53, 7.93, 7.43]], "C": [[10.86, 3.32, 6.32], [6.66, 6.16, 3.44], [8.43, 4.88, 6.83], [11.27, 2.63, 3.71], [9.47, 1.16, 5.09], [10.13, 9.5, 5.29], [7.56, 8.16, 5.91], [7.85, 3.71, 1.72], [8.03, 9.26, 8.31], [9.55, 4.91, 3.9], [6.92, 3.14, 4.3], [8.52, 8.0, 2.98], [5.13, 4.63, 1.09], [4.64, 7.34, 5.78], [8.46, 10.71, 3.4], [4.08, 4.65, 4.13], [11.19, 6.64, 5.82]], "Si": [[7.89, 3.15, 7.33], [5.15, 3.34, 4.97], [6.7, 4.04, 0.27], [5.53, 10.29, 10.35], [2.14, 9.64, 8.52], [10.03, 6.6, 0.55], [1.96, 8.61, 1.14], [9.31, 9.52, 2.17], [10.32, 4.78, 9.43], [1.28, 4.31, 0.13], [1.05, 11.17, 5.37], [7.75, 7.22, 0.18], [2.36, 1.34, 6.19], [8.94, 10.31, 11.5], [0.01, 8.8, 8.9], [0.06, 7.28, 4.03], [5.94, 1.94, 11.06], [6.22, 2.02, 8.72], [10.19, 1.7, 0.71], [7.53, 9.08, 10.16], [10.65, 2.84, 8.16], [6.07, 0.19, 5.0], [8.19, 0.99, 11.21], [10.28, 11.19, 6.09], [1.94, 5.22, 7.87], [0.31, 7.69, 11.01], [3.95, 7.6, 0.21], [4.06, 1.3, 4.57], [10.4, 8.18, 6.66], [6.69, 2.35, 2.55], [9.14, 10.83, 8.13], [7.71, 1.82, 5.44], [10.49, 4.27, 0.17], [5.21, 7.62, 7.63], [1.47, 6.85, 6.32], [9.81, 6.6, 2.89], [3.69, 9.13, 3.44], [8.7, 1.41, 8.9], [2.7, 0.38, 8.33], [5.49, 3.85, 7.27], [7.75, 4.6, 3.42], [5.06, 0.01, 8.39], [8.57, 6.05, 8.35], [1.41, 3.35, 4.03], [2.22, 9.17, 6.25], [5.02, 6.29, 9.48], [7.13, 5.63, 10.17], [1.14, 1.9, 9.22], [11.08, 0.94, 2.81], [6.91, 11.53, 2.79], [4.02, 8.66, 9.56], [2.8, 2.97, 10.5], [0.43, 0.69, 11.05], [8.47, 9.1, 4.55], [3.36, 6.2, 5.0], [4.4, 2.94, 1.74], [2.72, 0.05, 0.26], [5.42, 8.44, 1.94], [11.16, 9.49, 3.65], [1.21, 3.51, 6.33], [10.05, 5.03, 5.74], [0.86, 5.71, 9.89], [2.38, 5.23, 1.92], [5.45, 10.66, 1.16], [5.07, 5.51, 2.8], [2.13, 7.17, 3.12], [3.71, 11.53, 2.52], [10.65, 10.64, 9.98], [5.43, 10.13, 6.45], [6.43, 6.77, 5.29], [3.84, 4.43, 8.88]]}}, "density": {"method": "It's an input.", "g_per_cm3": 2.53}, "pressure": {"method": "The static pressure at that density, in r²SCAN+rVV10 by our DFT code.", "known_error": "It was within 1.5 GPa of VASP's in 19 films. It depends on the quench, and isn't a prediction of a deposited film's stress.", "gpa": -1.0}, "thermal_conductivity": {"method": "Calculated by the harmonic theory of Allen and Feldman, in r²SCAN+rVV10 without spin, by our plane-wave PAW DFT code. That relaxed the cell's atoms again at its volume, to 0.003 eV/Å, and found its force constants by perturbation theory, at 500 eV and the k-point (¼, ¼, ¼). They were interpolated to 4×4×4 wavevectors. The long-ranged forces of the Born charges are left out in this cell, where the filled and empty levels at that k-point, which may be a defect's, lie within 0.5 eV, and the levels there are smeared by 0.05 eV. A mode's diffusivity sums its couplings to the others by the heat flux, and we gave that sum's delta function a Gaussian's standard deviation of 1.2 meV, which is four spacings of the lower half of the modes. The modes have Bose–Einstein statistics, and the structure is frozen at every temperature. Anharmonicity, the long free paths of sound waves, any electrons' heat and a film's interfaces are left out.", "known_error": "It failed its check, and can read far too low. For 17 films of silicon nitride, silicon and carbon at room temperature, it gave a median 0.7 of the measured value, and 0.4 to 1.0 for eight in ten. It told them apart no better than one constant does. Hydrogenated silicon came out at a third of the measured value, and a bulk diamond-like carbon at under a tenth. Three carbon films read 0.8 to 1.5 at room temperature, and 0.4 to 0.9 at 100 K.", "cautions": ["Some of these results are doubtful; see the notes after them."], "at_300_k_w_per_m_k": 0.744, "along_x_y_and_z_at_300_k_w_per_m_k": [0.758, 0.734, 0.742], "by_temperature_w_per_m_k": {"100 K": 0.411, "150 K": 0.562, "200 K": 0.653, "250 K": 0.709, "300 K": 0.744, "400 K": 0.785, "500 K": 0.806, "600 K": 0.818}, "notes_on_the_results": {"cautions": ["In this cell, halving or doubling the Gaussian changes the value at 100 K by 13%."]}}, "run_times": ["r²SCAN+rVV10 relaxation, perturbation theory and Allen–Feldman sums in our DFT code (102 atoms): 529 s on 16 vCPUs (AMD EPYC)."]}